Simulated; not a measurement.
{"formula": "GeSbF5", "space_group": "P1", "property": "Raman spectrum", "method": {"name": "harmonic modes at Γ, from force constants by displacements in r²SCAN+rVV10, and Born charges and Raman tensors by perturbation theory in r²SCAN, with Placzek's formula for a powder's areas at 532 nm and 300 K, off resonance", "program": "The DFT code, with our own scripts for the modes, their symmetries and their areas", "known_error": "In our tests on 40 insulators, half of 110 measured Raman lines were met within 1.4%, and nine in ten within 7%; the line of largest area was the one that is measured strongest in 8 of 10 crystals (whose spectra we took from memory), and no efficiency was set against a measured one."}, "notes": ["Strongest means of largest area. Widths aren't calculated, and a narrow line may stand taller.", "Only a few kinds of bond are examined in naming a mode's motion, so it may also stretch others.", "Stability away from Γ wasn't calculated.", "The values leave out spin–orbit coupling.", "The remaining notes are on the crystal's structure and ground state.", "The gap of a halide in r²SCAN+rVV10 is typically 25 to 35% too narrow, by our tests.", "With spin–orbit coupling a gap in r²SCAN+rVV10 is usually too narrow, so it needn't be nearer the real one than the gap without."], "caution": "Some of these results are doubtful; see the notes after them.", "values": {"lines_allowed_by_symmetry": 39, "strongest_line_cm-1": 485, "strongest_line_percent_of_area": 12, "strongest_line_efficiency_1e-9_per_cm_per_sr": 43, "total_efficiency_1e-9_per_cm_per_sr": 370, "lines": [{"frequency_cm-1": 42, "symmetry": "A", "area_percent_of_strongest": null, "kinetic_energy_and_motion": "F 77%"}, {"frequency_cm-1": 44, "symmetry": "A", "area_percent_of_strongest": null, "kinetic_energy_and_motion": "F 54%, Sb 30%, Ge 16%"}, {"frequency_cm-1": 68, "symmetry": "A", "area_percent_of_strongest": 9, "kinetic_energy_and_motion": "F 66%, Sb 19%, Ge 16%"}, {"frequency_cm-1": 83, "symmetry": "A", "area_percent_of_strongest": 8, "kinetic_energy_and_motion": "F 49%, Sb 37%"}, {"frequency_cm-1": 90, "symmetry": "A", "area_percent_of_strongest": 33, "kinetic_energy_and_motion": "F 62%, Sb 24%"}, {"frequency_cm-1": 93, "symmetry": "A", "area_percent_of_strongest": 11, "kinetic_energy_and_motion": "F 81%, Ge 15%"}, {"frequency_cm-1": 96, "symmetry": "A", "area_percent_of_strongest": 9, "kinetic_energy_and_motion": "F 65%, Ge 24%"}, {"frequency_cm-1": 106, "symmetry": "A", "area_percent_of_strongest": 15, "kinetic_energy_and_motion": "F 66%, Sb 21%"}, {"frequency_cm-1": 114, "symmetry": "A", "area_percent_of_strongest": 30, "kinetic_energy_and_motion": "Sb 43%, Ge 29%, F 29%"}, {"frequency_cm-1": 115, "symmetry": "A", "area_percent_of_strongest": 21, "kinetic_energy_and_motion": "Sb 44%, F 37%, Ge 18%"}, {"frequency_cm-1": 123, "symmetry": "A", "area_percent_of_strongest": 65, "kinetic_energy_and_motion": "F 51%, Ge 30%, Sb 19%"}, {"frequency_cm-1": 126, "symmetry": "A", "area_percent_of_strongest": 32, "kinetic_energy_and_motion": "F 57%, Ge 34%"}, {"frequency_cm-1": 137, "symmetry": "A", "area_percent_of_strongest": 50, "kinetic_energy_and_motion": "F 54%, Ge 40%"}, {"frequency_cm-1": 142, "symmetry": "A", "area_percent_of_strongest": 37, "kinetic_energy_and_motion": "F 64%, Ge 18%, Sb 18%"}, {"frequency_cm-1": 149, "symmetry": "A", "area_percent_of_strongest": 28, "kinetic_energy_and_motion": "F 68%, Sb 20%"}, {"frequency_cm-1": 154, "symmetry": "A", "area_percent_of_strongest": 21, "kinetic_energy_and_motion": "F 76%, Sb 16%"}, {"frequency_cm-1": 170, "symmetry": "A", "area_percent_of_strongest": 19, "kinetic_energy_and_motion": "F 69%, Sb 18%"}, {"frequency_cm-1": 175, "symmetry": "A", "area_percent_of_strongest": 15, "kinetic_energy_and_motion": "F 76%"}, {"frequency_cm-1": 190, "symmetry": "A", "area_percent_of_strongest": 9, "kinetic_energy_and_motion": "F 59%, Ge 35%"}, {"frequency_cm-1": 191, "symmetry": "A", "area_percent_of_strongest": 15, "kinetic_energy_and_motion": "F 93%"}, {"frequency_cm-1": 201, "symmetry": "A", "area_percent_of_strongest": 8, "kinetic_energy_and_motion": "F 92%"}, {"frequency_cm-1": 226, "symmetry": "A", "area_percent_of_strongest": 12, "kinetic_energy_and_motion": "F 90%"}, {"frequency_cm-1": 230, "symmetry": "A", "area_percent_of_strongest": 15, "kinetic_energy_and_motion": "F 92%"}, {"frequency_cm-1": 235, "symmetry": "A", "area_percent_of_strongest": 9, "kinetic_energy_and_motion": "F 91%"}, {"frequency_cm-1": 254, "symmetry": "A", "area_percent_of_strongest": 12, "kinetic_energy_and_motion": "F 85%"}, {"frequency_cm-1": 269, "symmetry": "A", "area_percent_of_strongest": 7, "kinetic_energy_and_motion": "F 87%"}, {"frequency_cm-1": 282, "symmetry": "A", "area_percent_of_strongest": 14, "kinetic_energy_and_motion": "F 78%, Ge 16%"}, {"frequency_cm-1": 292, "symmetry": "A", "area_percent_of_strongest": 5, "kinetic_energy_and_motion": "F 81%"}, {"frequency_cm-1": 309, "symmetry": "A", "area_percent_of_strongest": 10, "kinetic_energy_and_motion": "F 86%"}, {"frequency_cm-1": 310, "symmetry": "A", "area_percent_of_strongest": 6, "kinetic_energy_and_motion": "F 83%; stretches Ge–F"}, {"frequency_cm-1": 362, "symmetry": "A", "area_percent_of_strongest": 4, "kinetic_energy_and_motion": "F 94%; stretches Sb–F and Ge–F"}, {"frequency_cm-1": 381, "symmetry": "A", "area_percent_of_strongest": 7, "kinetic_energy_and_motion": "F 84%; stretches Ge–F"}, {"frequency_cm-1": 399, "symmetry": "A", "area_percent_of_strongest": 10, "kinetic_energy_and_motion": "F 94%; stretches Ge–F and Sb–F"}, {"frequency_cm-1": 485, "symmetry": "A", "area_percent_of_strongest": 100, "kinetic_energy_and_motion": "F 89%; stretches Sb–F"}, {"frequency_cm-1": 506, "symmetry": "A", "area_percent_of_strongest": 73, "kinetic_energy_and_motion": "F 84%; stretches Ge–F"}, {"frequency_cm-1": 532, "symmetry": "A", "area_percent_of_strongest": 21, "kinetic_energy_and_motion": "F 86%; stretches Sb–F"}, {"frequency_cm-1": 547, "symmetry": "A", "area_percent_of_strongest": 16, "kinetic_energy_and_motion": "F 81%, Ge 18%; stretches Ge–F"}, {"frequency_cm-1": 578, "symmetry": "A", "area_percent_of_strongest": 72, "kinetic_energy_and_motion": "F 85%; stretches Sb–F"}, {"frequency_cm-1": 589, "symmetry": "A", "area_percent_of_strongest": 27, "kinetic_energy_and_motion": "F 87%; stretches Sb–F"}], "optical_modes_by_where_symmetry_allows_them": {"Raman and infrared": "39A"}, "mean_electronic_permittivity": 2.81}, "structure": {"cell": {"a": 6.023, "b": 7.17, "c": 6.193, "alpha": 108.65, "beta": 95.47, "gamma": 114.74}, "sites": [["Ge", "1a", 0, 0, 0], ["Ge", "1a", 0.4404, 0.9417, 0.5485], ["Sb", "1a", 0.1802, 0.4368, 0.7548], ["Sb", "1a", 0.7216, 0.5239, 0.2638], ["F", "1a", 0.0807, 0.7967, 0.8109], ["F", "1a", 0.0995, 0.7778, 0.3207], ["F", "1a", 0.2881, 0.2669, 0.5216], ["F", "1a", 0.3529, 0.2298, 0.067], ["F", "1a", 0.3788, 0.6653, 0.6039], ["F", "1a", 0.5446, 0.8236, 0.2991], ["F", "1a", 0.6603, 0.5635, -0.0304], ["F", "1a", 0.8514, 0.3367, 0.0856], ["F", "1a", 0.875, 0.3357, 0.5156], ["F", "1a", 0.953, 0.0806, 0.7327]], "relaxed_in": "r²SCAN+rVV10", "starting_structure": "a calculated one from the Alexandria database"}, "ground_state": {"method": "r²SCAN+rVV10", "program": "dft", "energy_above_hull_meV_per_atom": 35, "magnetic_order": "none"}, "notes_on_the_results": {"notes": ["Its lines under 50 cm⁻¹ aren't counted among the strongest, in the shares or in the efficiencies. They lie close to the laser's own line, and their areas go nearly as the inverse square of an unsure frequency. As calculated, and in percent of the strongest line above 50 cm⁻¹, those areas are 41 at 42 and 101 at 44 cm⁻¹.", "The line at 506 cm⁻¹ is 73% as strong as the strongest, so the calculation's error could make them change places.", "In the vibration at 485 cm⁻¹, with the largest move of an atom taken as 0.1 Å, the first-order changes of length include −0.01 to +0.02 Å for Ge–F (1.81 to 2.01 Å long, and changing most at 1.97) and −0.11 to +0.04 Å for Sb–F (1.93 to 2.29 Å long, and changing most at 1.96).", "For the three strongest lines above 50 cm⁻¹, the sites with at least 15% of the kinetic energy are: F7 (52%) and F9 (25%) in the A line at 485 cm⁻¹; F1 (42%) in the A line at 506 cm⁻¹; F3 (29%) and F8 (25%) in the A line at 578 cm⁻¹. An element's sites are numbered in the structure's order.", "Polar modes are given at their transverse frequencies, with only the Raman area that is scattered within about 15 cm⁻¹ of those. Their longitudinal and oblique waves scatter at other frequencies, up to 613 cm⁻¹, and are left out of the lines, the total and the shares.", "The remaining notes are on the crystal's structure and ground state.", "The crystal's relaxation moved far from the starting structure."]}, "run_times": {"this_property": ["r²SCAN+rVV10 finite-difference Γ-point phonons with their ground state (14 atoms, 48 k-points): 3.0 min on 16 vCPUs (AMD EPYC).", "r²SCAN DFPT permittivity and Born charges with their ground state (14 atoms, 48 k-points, further k-points of its own for the field's response): 14 s on 16 vCPUs (AMD EPYC).", "r²SCAN DFPT Raman tensors and χ⁽²⁾ with their ground state (14 atoms, 3×3×3 k-mesh, further k-points of its own for the field's response): 84 s on 16 vCPUs (AMD EPYC).", "Together these used 74 vCPU-minutes."]}}